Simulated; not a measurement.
{"formula": "SrCaPdSi3", "space_group": "Fmmm", "property": "orbital make-up of the electronic states", "method": {"name": "r²SCAN, with Löwdin's projections of the states", "program": "our DFT code", "known_error": "In our tests on 61 crystals, our DFT code and VASP agreed within 0.05 eV on a centre and 1 point on a share nine times in ten, but another choice of orbitals often changes a share by 10 to 60% of itself, and typically moves a centre by 0.1 eV, or by 0.3 for an early metal's d and 0.7 for a metal's p."}, "notes": ["Our DFT code projects the states on free atoms' orbitals, made orthogonal by Löwdin's method, and our own script averages over energy, so counts and shares are approximate.", "A shell's centre is the mean energy of the middle 80% of its filled states, over all its element's atoms, and its marks are the means around their 10% and 90% points. Its count includes its share of the bonds, so a formally empty shell has one too.", "Energies are from the Fermi level, and states are counted down to −12 eV, or −17 for Si 3p. A shell may have gaps between its marks, so its centre is a mean and needn't be a level. Weight in a distant band can pull a mark far out, and the centre too.", "Densities of states are of both spins, and are converged to about 5%, except beside narrow peaks and in dips. Those at the Fermi level are averaged over about 0.1 eV, so beside a steep edge they take in its tail.", "The rest of the states lies in shells that aren't named, such as most elements' outer s, or in no orbital, as between the atoms. Most metals' empty p shells aren't projected on, so their neighbours' counts and shares take in part of that weight.", "The empty d shells of Sr and Ca are projected on for the shares, and not for the counts.", "The d shells of Sr and Ca are wide enough to take in part of the neighbours' states, so their weight at the Fermi level can be too high."], "values": {"filled_shells": {"Pd 4d": {"electrons_per_atom": 9.4, "centre_eV": -3.31, "lower_mark_eV": -4.6, "upper_mark_eV": -1.8}, "Si 3p": {"electrons_per_atom": 3.3, "centre_eV": -2.69, "lower_mark_eV": -6.4, "upper_mark_eV": -0.5}}, "states_at_the_fermi_level_per_eV_per_atom": 0.33, "mean_states_per_eV_per_atom_in_ranges_from_the_fermi_level": {"−1.5 to 0 eV": 0.54, "−0.3 to 0 eV": 0.39, "0 to 0.3 eV": 0.35, "0 to 1.5 eV": 0.27}, "shares_at_the_fermi_level_percent": {"Si 3p": 53, "Sr 4d": 15, "Ca 3d": 11, "Pd 4d": 10, "the rest": 10}, "states_at_the_fermi_level_per_eV_per_atom_of_its_element": {"Sr 4d": 0.3, "Ca 3d": 0.22, "Pd 4d": 0.19, "Si 3p": 0.35}}, "structure": {"cell": {"a": 8.276, "b": 8.977, "c": 14.245}, "sites": [["Sr", "8h", 0, 0.2465, 0], ["Ca", "8f", 0.25, 0.25, 0.25], ["Pd", "8i", 0, 0, 0.1681], ["Si", "8i", 0, 0, 0.3334], ["Si", "16n", 0.2479, 0, 0.4152]], "relaxed_in": "r²SCAN", "starting_structure": "a calculated one from the Open Quantum Materials Database"}, "ground_state": {"method": "r²SCAN", "program": "our DFT code", "energy_above_hull_meV_per_atom": 14, "magnetic_order": "none"}, "notes_on_the_results": {"notes": ["Within 1.5 eV of the Fermi level the density of states, per eV and atom and averaged over about 0.1 eV, is highest (0.77) at −1.40 eV. It stays above half of that from −2.18 to −0.12 eV, which reaches beyond those 1.5 eV. Within 1.5 eV of the Fermi level it is lowest (0.12) at +0.70 eV."]}, "run_times": {"this_property": ["Our DFT code, r²SCAN single point with density of states, 2 runs (12 atoms, 7×7×7 k-mesh, 12×12×12 k-mesh for the density of states): 34 to 37 s each on 16 vCPUs (AMD EPYC).", "Of these, the runs added for the analysis of the shells (methods run: r²SCAN) used 9.9 vCPU-minutes.", "Of these, the runs added for the analysis of the Fermi level (methods run: r²SCAN) used 9.1 vCPU-minutes.", "A calculation may also rest on runs that weren't added for it."]}}